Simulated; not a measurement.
{"formula": "InGa3N4", "space_group": "P3m1", "property": "lattice thermal conductivity", "of": {"temperature_K": 300}, "method": {"name": "the phonons' Boltzmann equation with three-phonon, four-phonon and isotope scattering, and wave-like tunnelling between branches, on forces from r²SCAN", "program": "The DFT code, phono3py 4.13 and FourPhonon 1.3, with our own scripts for the force constants", "known_error": "In our test of r²SCAN near 300 K on 44 crystals that are bonded in three dimensions, it lay typically 13% above single crystals' measured values and 50% above polycrystals', and one in ten was off by a factor of 2."}, "notes": ["In and Ga are ordered here on sites with like surroundings, over which a real sample may mix them at random. The conductivity is the ordered model's. Scattering by disorder is left out, so the disordered alloy's may be several times lower, above all where it mixes unlike masses.", "The conductivity is a mean over directions, for the perfect lattice as it is at 0 K, whether or not that survives to this temperature.", "The force constants were fitted to the forces in 170 randomly displaced supercells, with Born charges found by perturbation theory with r²SCAN.", "The strongest bonds set the cubic forces' share, which says little of a loosely held atom.", "The carriers' medians are weighted by the heat that each mode carries, and that of the free path needn't be the product of the other two. These medians follow whichever modes still carry the heat, so more scattering can raise them.", "Branches are counted from the lowest at each wavevector.", "The phonons' mesh has 1,445 wavevectors, and a listed mode's share of the heat is that of all its equivalent wavevectors together. The modes nearest Γ also stand for the longer waves that the mesh misses, so their shares, and those of the lowest frequencies, depend on the mesh.", "The grains' walls are taken to scatter every phonon. The values by axis within one grain have the bulk crystal's tunnelling.", "An element's sites are numbered in the order in which the structure lists them.", "Wavevectors q are in the reciprocal axes of the conventional cell."], "values": {"conductivity_W_per_m_K": 85, "conductivity_by_axis_W_per_m_K": {"a": 99, "b": 99, "c": 56}, "isotopically_pure_conductivity_W_per_m_K": 95, "conductivity_in_100_nm_grains_W_per_m_K": 30, "conductivity_by_axis_within_one_100_nm_grain_W_per_m_K": {"a": 39, "b": 39, "c": 14}, "frequency_below_which_heat_is_carried_in_100_nm_grains_cm-1": {"50%": 150, "90%": 232}, "percent_of_heat_by_the_lowest_three_branches_in_100_nm_grains": 32, "lattice_thermal_diffusivity_mm2_per_s": 35, "isochoric_heat_capacity_MJ_per_m3_K": 2.43, "heat_carriers": {"median_free_path_nm": 170, "median_speed_km_per_s": 3.4, "median_lifetime_ps": 51, "percent_of_heat_capacity_that_carries_half_the_heat": 2.6}, "frequency_below_which_heat_is_carried_cm-1": {"50%": 99, "90%": 197}, "percent_of_heat_by_frequency_cm-1": {"0 to 25": 4, "25 to 50": 19, "50 to 75": 14, "75 to 100": 14, "100 to 125": 9, "125 to 150": 10, "150 to 175": 10, "175 to 200": 10, "200 to 225": 4, "over 225": 5}, "percent_of_heat_by_branch": {"1": 15, "2": 19, "3": 19, "4": 9, "5": 8, "6": 6, "7 to 24": 24}, "modes_that_carry_the_most_heat": [{"branch": 3, "at": "q = (1/17, 0, 0)", "equivalent_wavevectors": 6, "frequency_cm-1": 48, "speed_km_per_s": 6.7, "lifetime_ps": 290, "percent_of_heat": 4.9}, {"branch": 2, "at": "q = (1/17, 0, 0)", "equivalent_wavevectors": 6, "frequency_cm-1": 26, "speed_km_per_s": 3.6, "lifetime_ps": 620, "percent_of_heat": 2.9}, {"branch": 3, "at": "q = (0, 1/17, 1/5)", "equivalent_wavevectors": 6, "frequency_cm-1": 61, "speed_km_per_s": 6.4, "lifetime_ps": 190, "percent_of_heat": 2.4}, {"branch": 1, "at": "q = (1/17, 0, 0)", "equivalent_wavevectors": 6, "frequency_cm-1": 24, "speed_km_per_s": 3.5, "lifetime_ps": 480, "percent_of_heat": 2.3}, {"branch": 3, "at": "q = (1/17, 0, 1/5)", "equivalent_wavevectors": 6, "frequency_cm-1": 61, "speed_km_per_s": 6.3, "lifetime_ps": 180, "percent_of_heat": 2.2}, {"branch": 3, "at": "q = (0, 0, 1/5)", "equivalent_wavevectors": 2, "frequency_cm-1": 47, "speed_km_per_s": 7.5, "lifetime_ps": 250, "percent_of_heat": 1.7}, {"branch": 2, "at": "q = (1/17, 1/17, 1/5)", "equivalent_wavevectors": 12, "frequency_cm-1": 50, "speed_km_per_s": 3.7, "lifetime_ps": 190, "percent_of_heat": 1.3}, {"branch": 1, "at": "q = (0, 1/17, 1/5)", "equivalent_wavevectors": 6, "frequency_cm-1": 33, "speed_km_per_s": 3.4, "lifetime_ps": 360, "percent_of_heat": 1.3}], "heat_capacity_weighted_anharmonic_linewidth_percent_of_frequency": 0.29, "cubic_forces_at_classical_thermal_displacements_percent_of_harmonic": 15, "four_phonon_percent_of_heat_carrying_phonons_scattering": 5, "tunnelling_percent_of_conductivity": 0}, "measured": ["Measured on In0.25Ga0.75N (alloy, P63mc): thermal conductivity 2.8 W/(m K) (film, 608 nm, 295 K, time-domain thermoreflectance)."], "structure": {"cell": {"a": 3.267, "c": 10.718}, "sites": [["In", "1a", 0, 0, 0], ["Ga", "1a", 0, 0, 0.4997], ["Ga", "1b", "1/3", "2/3", 0.2605], ["Ga", "1b", "1/3", "2/3", 0.7387], ["N", "1a", 0, 0, 0.2031], ["N", "1a", 0, 0, 0.6814], ["N", "1b", "1/3", "2/3", 0.4422], ["N", "1b", "1/3", "2/3", 0.9181]], "relaxed_in": "r²SCAN", "starting_structure": "a calculated one from the Alexandria database"}, "ground_state": {"method": "r²SCAN", "program": "dft", "energy_above_hull_meV_per_atom": 64, "magnetic_order": "none"}, "notes_on_the_results": {"notes": ["The conductivity would be 6% higher without four-phonon scattering, and 3% lower in the relaxation-time approximation.", "Our own correction for the longest sound waves, which phono3py's mesh samples poorly, gives 10% of the conductivity.", "By the fitted force constants, the lowest optical mode at Γ is 78 cm⁻¹, moving the atoms mostly perpendicular to c, with 51% of its kinetic energy on In, 37% on Ga (21% on Ga2 and 16% on Ga1) and 12% on N; and the lowest mode of the waves that double the cell, at A, is 46 cm⁻¹, moving the atoms mostly perpendicular to c, with 50% of its kinetic energy on Ga (27% on Ga3 and 18% on Ga1), 37% on In and 13% on N.", "A separate calculation of its harmonic spectrum, by frozen waves, found no imaginary mode at its own wavevectors.", "The remaining notes are on the crystal's structure and ground state.", "At its size, the gap in r²SCAN is typically 20 to 40% too narrow, by our tests, and can be under half the real one."]}, "run_times": {"this_property": ["Drawing of randomly displaced supercells: 1 s on 4 vCPUs (Intel Xeon).", "r²SCAN single point, 142 runs: from 9 s (24 atoms, 18 k-points) to 31 s (40 atoms, 12 k-points) on 4 vCPUs (AMD EPYC), summing to 43 min.", "r²SCAN single point, 32 runs: from 9 s (24 atoms, 48 k-points) to 15 s (40 atoms, 20 k-points) on 16 vCPUs (AMD EPYC), summing to 5.8 min.", "r²SCAN DFPT permittivity and Born charges with their ground state (8 atoms, 225 k-points, 972-point k-mesh for the density and further k-points of its own for the field's response): 67 s on 16 vCPUs (AMD EPYC).", "phono3py and FourPhonon, phonon Boltzmann transport with three-phonon scattering and randomly sampled four-phonon processes, after a fit of force constants to given forces (8 atoms, 1,445 three-phonon q-points): 5.1 min on 16 vCPUs (Intel Xeon).", "Together these used 6.1 vCPU-hours."]}}